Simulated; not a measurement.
{"formula": "CuCdF4", "space_group": "I4/mcm", "property": "magnetic ground state among collinear orders", "method": {"name": "r²SCAN", "program": "dft", "known_error": "On insulators without a U in our tests, it told rightly whether a magnet has a net moment or is an antiferromagnet in 124 of 135, missed measured ordered moments by 0.4 μB on average, and gave an order to 9 of 22 that really have none. Its competing phases and elements may have used one too. Put on one zero, their energies agreed within 0.13 meV per atom in nine of ten, but about one magnetic run in fifty ended in another state."}, "notes": ["The moments are spins alone, and a site's is that within a sphere whose radius is about 0.4 of its atom's shortest bond."], "caution": "Some of these results are doubtful; see the notes after them.", "values": {"magnetic_order": "antiferromagnetic", "kind_of_order_is_decided_in_this_method": true, "net_moment_μB_per_formula_unit": 0.0, "site_moments_μB": {"Cu": [0.76, -0.76], "F": [0.06, -0.06]}, "list_of_orders": [{"order": "the ground state's order (spins opposed in none of the Cu–Cu pairs at 3.77 Å and all at 5.14 Å)", "energy_meV_per_magnetic_atom": -1.7}, {"order": "spins opposed in all of the Cu–Cu pairs at 3.77 Å and none at 5.14 Å", "energy_meV_per_magnetic_atom": -1.4}, {"order": "spins opposed in half of the Cu–Cu pairs at 3.77 Å and none at 5.14 Å", "energy_meV_per_magnetic_atom": -0.8}, {"order": "spins opposed in half of the Cu–Cu pairs at 3.77 Å and half at 5.14 Å", "energy_meV_per_magnetic_atom": -0.7}, {"order": "parallel spins", "energy_meV_per_magnetic_atom": 0}]}, "structure": {"cell": {"a": 5.333, "c": 10.272}, "sites": [["Cu", "4d", 0, 0.5, 0], ["Cd", "4a", 0, 0, 0.25], ["F", "16l", 0.1815, 0.6815, 0.1277]], "relaxed_in": "r²SCAN", "starting_structure": "a measured one from the Crystallography Open Database"}, "ground_state": {"method": "r²SCAN", "program": "dft", "energy_above_hull_meV_per_atom": 0}, "notes_on_the_results": {"notes": ["By their coarse meshes of k-points, the list's energies can be several meV off.", "Spins are parallel out to 3.77 Å, and opposed in all of the Cu–Cu pairs at 5.14 Å and in none at 5.33 Å. The spins form alternating (001) layers, 5.1 Å apart.", "This is the lowest state found from eight collinear starts. The list's distances and energies, per Cu, are from rougher runs with fewer k-points, on the structure relaxed from parallel spins. With the full k-points, and relaxed only where that promised a gain, this state lies 1.7 meV per Cu below parallel spins. Relaxing this order promised next to no gain, so its structure is the one to which the parallel start relaxed. The list leaves out further states, from −0.6 up.", "Without a U, the gap in r²SCAN of a compound with moments on an open d shell can be several times too narrow."]}}